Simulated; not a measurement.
{"fragment": "CHCF2", "formula": "C2HF2", "face": "Ir(111)", "about": "Part of a network of reactions for the thermal atomic layer deposition of Ir on itself. The slab was cut from the crystal at rev-vdW-DF2's lattice (a = 3.859 Å), and is 11.1 Å thick, with its lowest 67% of atoms held. In rev-vdW-DF2's tests of this slab with Cl, CO and an adatom, a finer k-mesh than the energies' moved an energy of adsorption by up to 0.02 eV (1.0%), a wider cell (where the site was the same) by 0.05 eV (2.3%), and more held layers by 0.06 eV (2.9%), where the percentages are of those energies' mean size.", "method": "Plane-wave PAW DFT. rev-vdW-DF2 made the structures and vibrations, from starts that learned potentials proposed, and r²SCAN+rVV10, optB88-vdW and RPBE are single points on those structures. optB88-vdW is close kin to rev-vdW-DF2, so their agreement shows little, and RPBE has no dispersion, so it binds large fragments too weakly. A star marks what is adsorbed. Each fragment is alone in its cell on a clean face, where a film that grows is crowded and rough. Energies are electronic, with no zero-point energy unless they say so. The slab is Ir96, with its lowest 64 atoms held, in a cell of 1.03 nm² by 27.5 Å, with a dipole correction. Its k-mesh is 2×2 shifted for structures and 3×3 shifted for energies, which are extrapolated from a Gaussian smearing of 0.2 eV. Each energy had a search for lower electronic states. rev-vdW-DF2's also tested for a magnet, and the other methods have spin only where it found one. Free molecules and solids were relaxed in rev-vdW-DF2 too, in cells and meshes of their own, and each method has one cutoff for them and the slab. Atoms count as bonded within 1.22 times the sum of their covalent radii plus 0.1 Å, and hollows of different stacking aren't told apart. Wavenumbers are with the slab held still, so by the reduced mass the stretch of a bond to one of its atoms is too low, by up to about half where that atom is much the lighter.", "search": "The learned potential PET-MAD relaxed 112 starts, which were made by docking it at random sites. It then tried 64 changes to the lowest. Another learned potential relaxed 144 more starts. DFT relaxed 3 of the proposed structures.", "known_errors": ["Against 9 binding energies of H, O and small molecules on Ru, Rh and Ir, derived from measurements, the mean absolute error was 0.33 eV (29% of the mean size) in rev-vdW-DF2, 0.49 (43%) in r²SCAN+rVV10, 0.33 (29%) in optB88-vdW and 0.29 (25%) in RPBE. In rev-vdW-DF2, all of them were too strong. RPBE's error is mostly that of NH₃ and two alkanes, which it binds too weakly or not at all. In rev-vdW-DF2, 7 differences between them of over 0.2 eV (0.61 on average) were 25% off, and 100% had the right sign. So rev-vdW-DF2 missed our pass mark (0.2 eV and 25%, with differences under 50% off and 85% right in sign). Trends between faces are barely tested. No measured case had a halogen, a precursor or a large ligand, or was on Mo or a compound.", "A random 75 early fragments were searched again, about three times as hard and from another seed. In rev-vdW-DF2 that found a state over 0.1 eV lower (3% of a mean formation energy) in 6 of them, by at most 0.8 eV. The larger ones among them had had about 50 to 65 starts on PET-MAD, where later ones have 112."], "formation_energy_eV": {"reaction": "2 CH4(g) + 2 HF(g) → CHCF2* + 4.5 H2(g)", "rev-vdW-DF2": 2.64, "r²SCAN+rVV10": 2.73, "optB88-vdW": 2.63, "RPBE": 3.79, "range": "1.16 eV, 39% of their mean size (0.10 eV without RPBE)", "signs": "agree"}, "in_rev-vdW-DF2": {"bonded": "C to 2 Ir; C to 1 Ir", "bonds_to_the_slab_Å": {"C1–Ir(s)": [2.08, 2.09], "C3–Ir(s)": [2.09]}, "own_bonds_Å": {"C1–H2": 1.1, "C1–C3": 1.49, "C3–F4": 1.38, "C3–F5": 1.38}, "bader_charge_e": -0.41, "bader_charges_e": {"C1": -0.23, "H2": 0.08, "C3": 0.99, "F4": -0.62, "F5": -0.62}, "work_function_eV": {"clean": 5.75, "with_it": 5.93}, "d_band_centre_of_the_bonded_atoms_when_clean_eV": -2.13, "largest_move_of_a_slab_atom_Å": 0.11, "wavenumbers_cm-1": "74 141 178 242 279 447 514 562 678 734 877 950 1075 1131 2962", "poses_and_their_eV_above_it_on_the_structures_mesh": [["C to 2 Ir; C to 1 Ir", 0.0], ["C to 3 Ir; C to 1 Ir", 0.32], ["C to 3 Ir; C to 1 Ir", 0.38]], "structure_Å": "C1 0.00 0.00 1.65; H2 0.00 -0.75 2.46; C3 0.00 1.44 2.03; F4 1.10 1.81 2.78; F5 -1.08 1.82 2.79; Ir(s) 1.37 -0.24 0.10; Ir(s) -1.37 -0.24 0.10; Ir(s) -0.01 2.20 0.09"}, "run_times": ["a search for a fragment's poses with the learned potential PET-MAD (101 atoms): 488 s on 16 vCPUs (Intel Xeon).", "relaxations with a learned potential, and not DFT (101 atoms): 14 s on one shared H100.", "rev-vdW-DF2 relaxation of a slab, 4 runs (96 to 101 atoms): 58 to 247 s each on 16 vCPUs (AMD EPYC, Intel Xeon).", "rev-vdW-DF2 single point on a slab, with a search for lower electronic states, 3 runs (96 to 101 atoms): 30 to 490 s each on 16 vCPUs (AMD EPYC).", "r²SCAN+rVV10 single point on a slab, with a search for lower electronic states, 2 runs (96 to 101 atoms): 206 to 243 s each on 16 vCPUs (AMD EPYC).", "optB88-vdW single point on a slab, with a search for lower electronic states, 2 runs (96 to 101 atoms): 52 to 185 s each on 16 vCPUs (AMD EPYC, Intel Xeon).", "RPBE single point on a slab, with a search for lower electronic states, 2 runs (96 to 101 atoms): 39 to 67 s each on 16 vCPUs (AMD EPYC).", "rev-vdW-DF2 force constants of an adsorbate by finite differences in the DFT code (101 atoms): 2,173 s on 16 vCPUs (Intel Xeon)."]}